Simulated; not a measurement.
{"formula": "Ba2IrPdIn4", "space_group": "Amm2", "property": "Bader charges", "method": {"name": "r²SCAN, with Bader's analysis of the density", "program": "our DFT code", "known_error": "In our tests on over 100 crystals, our DFT code's and VASP's mean charges of an element differed by 0.01 e in the median, and by about 0.3 e at most, in perchlorates, where our DFT code's match a calculation with all the electrons."}, "notes": ["Sites are numbered by element in the order of the structure's list, and are given only where an element's atoms differ by 0.05 e or more.", "A Bader charge is not an oxidation state: in a salt it's usually smaller, and in an alloy it also counts how the atoms share the space.", "Our own script averages the atoms' charges, and gives any maximum of the density on a bond between two like atoms of a non-metal or metalloid to those atoms.", "Electrons between the atoms, as in an electride, count as an atom's unless the density has a maximum there.", "The values leave out spin–orbit coupling."], "values": {"mean_charges_e": {"Ba": 1.21, "Ir": -1.42, "Pd": -1.01, "In": 0.0}, "charges_of_unlike_sites_e": {"In1": 0.04, "In2": -0.04}, "mean_basin_volumes_Å3": {"Ba": 27.8, "Ir": 27.5, "Pd": 24.5, "In": 26.5}}, "structure": {"cell": {"a": 8.05, "b": 4.556, "c": 11.653}, "sites": [["Ba", "2a", 0, 0, 0], ["Ba", "2b", 0.5, 0, 0.0989], ["Ir", "2a", 0, 0, 0.2674], ["Pd", "2b", 0.5, 0, 0.8283], ["In", "4c", 0.1899, 0, 0.718], ["In", "4c", 0.3033, 0, 0.3824]], "relaxed_in": "r²SCAN", "starting_structure": "a calculated one from the Open Quantum Materials Database"}, "ground_state": {"method": "r²SCAN", "program": "our DFT code", "energy_above_hull_meV_per_atom": 0, "magnetic_order": "none"}, "run_times": {"this_property": ["Our DFT code, r²SCAN single point with Bader charges (8 atoms, 480 k-points): 54 s on 4 vCPUs (AMD EPYC)."]}}